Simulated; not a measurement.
{"material": "amorphous La₀.₅Si₀.₅O₁.₅N₀.₁₇ on monolayer MoTe₂", "family": "amorphous insulators on monolayer channels", "design": {"channel": "MoTe2", "host": "Si", "guest": "La", "share": 0.5, "nitrogen": 0.1}, "what": "one periodic stack of amorphous La₀.₅Si₀.₅O₁.₅N₀.₁₇ and monolayer MoTe₂, with two interfaces", "formula": "La27Mo12H8N9O85Si27Te24", "method": "A stack is periodic, with one perfect trigonal prismatic sheet of 12 formula units between the two faces of a film of the insulator. The film was melted and quenched alone by the learned potential PET-MAD, with every mass set to 25 u, and four hydrogens on each face, which extra anions balance (two H₂O in an oxide). Restraints kept it within 21 Å, the anions apart, and each hydrogen on an anion near its face. That potential, with D3's dispersion, laid the sheet on the film and set the stack's height. Then r²SCAN+rVV10 relaxed its atoms for up to about eight steps at Γ, and r²SCAN at one other k-point lined up the sheet and the film's middle by the potentials at their atoms. The insulator's edges are medians over 6 cells of the glass alone, which PET-MAD quenched and r²SCAN relaxed. They are from PBE0 with 1/ε∞ of exact exchange, in one snapshot of PET-MAD's zero-point and 300 K vibrations. The sheet is cut from the 2H crystal, as r²SCAN+rVV10 relaxes that. Its edges are the free sheet's in HSE06, each moved as spin–orbit coupling moves r²SCAN's. The code is our DFT code, but for the crystal, the spin–orbit shifts and the glass's ε∞, which are VASP's.", "check_against_measurements": {"summary": "This method failed its check, against 20 barriers for holes by photoemission on MoS₂ and WS₂ of one or more layers. A change of insulator was 1.31 eV off (root mean square), where 0.5 was allowed and predicting no change gives 1.28. The values were 1.0 eV off, and the worst, one each of TiO₂ and ZnO, 2.5 eV. Three changes of channel on silica were 0.95 eV off, against 0.57. Six conduction edges by internal photoemission were from 0.4 eV too low to 1.4 eV too high. These figures are from before hydrogen was tethered to the anions in the melt. The channel's gap, which the barrier for electrons subtracts, is unchecked, as are the density, the permittivity and the bonds.", "properties": {}}, "caveats": ["The barriers rest on the dipoles of the film's faces, which the potential and the assumed amount of hydrogen set, and the standard errors leave that out. The potential feels no long-range field, and nothing keeps a film unpolarised. So a stack's barriers are for the film's middle, between faces whose own can differ by 2 eV. An insulator that is grown on a sheet may meet it quite differently, and its screening of the sheet's gap isn't included.", "A stack has a gap if r²SCAN gives it over 0.3 eV at its one k-point. The others are averaged in, and the mean is unsound if they are the majority.", "By our own rule, a cell is partly crystallised if its cations' strongest Bragg peak is over half a perfect crystal's. Glassy ones have 0.15 to 0.4 of it, and some lie between.", "The hybrid's gaps of these glasses can miss those of real films by about 2 eV either way. Silica's is 9.9 eV against a measured 8.9 (Afanas'ev and Stesmans, 2000).", "The quick quench leaves defects in some films, such as molecules of water, or silicon with under four anions."], "against_photoemission": "This very pair wasn't compared. In the check's SiO₂ on multilayer MoTe₂, the insulator's conduction edge over the channel's valence edge is 0.28 eV below one group's measured value. Nitrogen moves the valence edge, and this design may miss by another amount.", "this_stack": {"electron_barrier_ev": 2.753, "hole_barrier_ev": 1.599, "r2scan_gap_at_one_k_point_ev": 0.974}, "mean_of_all_stacks": {"electron_barrier_ev": 2.622, "hole_barrier_ev": 1.726, "percent_with_a_gap": 100.0}, "partly_crystallised": false, "strongest_bragg_peak_of_the_cations": 0.15, "closest_pair_across_without_hydrogen": {"atoms": "Te–O", "angstrom": 3.05}, "hydrogens_on_no_anion": 0, "oxygens_with_two_or_more_hydrogens": 1, "silicons_with_under_four_anions": 0, "quench_ps": 14.7, "structure_from_learned_potential": {"lattice_angstrom": [[12.271, 0.0, 0.0], [-6.135, 10.627, 0.0], [0.0, 0.0, 26.814]], "sites_fractional": [["Mo", 0.1464, 0.6317, 0.0663], ["Te", 0.8157, 0.2995, 0.9965], ["Te", 0.8078, 0.2946, 0.1273], ["Mo", 0.3121, 0.9633, 0.065], ["Te", 0.9812, 0.6332, 0.9983], ["Te", 0.9779, 0.6285, 0.1332], ["Mo", 0.1457, 0.1313, 0.0661], ["Te", 0.8152, 0.798, 0.9984], ["Te", 0.8115, 0.7992, 0.1332], ["Mo", 0.315, 0.4644, 0.0666], ["Te", 0.9812, 0.1312, 0.9977], ["Te", 0.978, 0.1304, 0.1327], ["Mo", 0.4792, 0.7989, 0.0643], ["Te", 0.1493, 0.4649, 0.001], ["Te", 0.1472, 0.4632, 0.1335], ["Mo", 0.4818, 0.3003, 0.0645], ["Te", 0.1427, 0.9614, 0.0003], ["Te", 0.1463, 0.9639, 0.1325], ["Mo", 0.6474, 0.6326, 0.0656], ["Te", 0.3121, 0.2968, 0.9986], ["Te", 0.3159, 0.2981, 0.1332], ["Mo", 0.8136, 0.9651, 0.0648], ["Te", 0.4789, 0.6299, 0.9989], ["Te", 0.4809, 0.635, 0.132], ["Mo", 0.6447, 0.1288, 0.0622], ["Te", 0.3109, 0.7968, 0.9978], ["Te", 0.3141, 0.7991, 0.1323], ["Mo", 0.8131, 0.4664, 0.0639], ["Te", 0.4764, 0.1306, 0.9968], ["Te", 0.4814, 0.1314, 0.1298], ["Mo", 0.9776, 0.7956, 0.0671], ["Te", 0.6482, 0.4684, 0.9974], ["Te", 0.6479, 0.4659, 0.132], ["Mo", 0.9803, 0.2964, 0.0653], ["Te", 0.6465, 0.9622, 0.9962], ["Te", 0.6461, 0.9659, 0.1307], ["O", 0.7745, 0.0789, 0.4979], ["Si", 0.3354, 0.6459, 0.3269], ["Si", 0.5213, 0.8772, 0.8201], ["O", 0.8254, 0.383, 0.3145], ["La", 0.0953, 0.3565, 0.6311], ["La", 0.4348, 0.9936, 0.597], ["O", 0.4376, 0.9555, 0.4134], ["O", 0.5847, 0.7174, 0.589], ["O", 0.8672, 0.8697, 0.481], ["Si", 0.7913, 0.4164, 0.5207], ["La", 0.7728, 0.9624, 0.3319], ["Si", 0.8888, 0.7498, 0.6219], ["Si", 0.149, 0.9952, 0.7558], ["O", 0.6388, 0.8398, 0.8133], ["La", 0.7623, 0.3572, 0.6636], ["La", 0.3848, 0.4222, 0.2652], ["N", 0.1012, 0.4787, 0.879], ["O", 0.9171, 0.5695, 0.3862], ["La", 0.3129, 0.2031, 0.8399], ["O", 0.6523, 0.7066, 0.3271], ["Si", 0.4333, 0.03, 0.464], ["O", 0.6658, 0.5796, 0.405], ["Si", 0.6439, 0.5754, 0.3457], ["La", 0.5919, 0.5001, 0.7437], ["O", 0.3083, 0.2153, 0.2868], ["O", 0.6029, 0.0122, 0.8494], ["La", 0.3949, 0.3027, 0.6471], ["Si", 0.7147, 0.0788, 0.656], ["O", 0.0676, 0.003, 0.5518], ["O", 0.1215, 0.2617, 0.7017], ["O", 0.7187, 0.4538, 0.8035], ["O", 0.497, 0.589, 0.8011], ["N", 0.5343, 0.481, 0.5895], ["O", 0.4394, 0.6708, 0.2855], ["O", 0.4636, 0.1563, 0.8043], ["O", 0.727, 0.1473, 0.4101], ["O", 0.0436, 0.3901, 0.3111], ["Si", 0.5921, 0.7132, 0.2718], ["O", 0.6077, 0.1212, 0.6623], ["O", 0.5781, 0.3477, 0.687], ["O", 0.7687, 0.2978, 0.7552], ["Si", 0.0532, 0.9535, 0.3859], ["La", 0.6445, 0.2402, 0.8505], ["O", 0.513, 0.1787, 0.2577], ["O", 0.5731, 0.6315, 0.6795], ["O", 0.4076, 0.7556, 0.8455], ["N", 0.6744, 0.6802, 0.8801], ["O", 0.2644, 0.7637, 0.5715], ["O", 0.2027, 0.9092, 0.7295], ["O", 0.7929, 0.2996, 0.4895], ["O", 0.9569, 0.9766, 0.8694], ["O", 0.0214, 0.4982, 0.6544], ["La", 0.4378, 0.0445, 0.7323], ["La", 0.0827, 0.6598, 0.7176], ["La", 0.1303, 0.6971, 0.3988], ["Si", 0.6306, 0.7008, 0.8233], ["O", 0.6625, 0.4206, 0.5082], ["Si", 0.9254, 0.9081, 0.5369], ["O", 0.716, 0.0702, 0.5925], ["O", 0.2846, 0.2481, 0.3844], ["O", 0.738, 0.7081, 0.784], ["Si", 0.5031, 0.876, 0.3896], ["O", 0.3032, 0.5542, 0.6336], ["La", 0.3567, 0.5357, 0.5595], ["Si", 0.8302, 0.0922, 0.5557], ["O", 0.6743, 0.9438, 0.6789], ["Si", 0.1575, 0.2183, 0.4161], ["O", 0.749, 0.5484, 0.3197], ["O", 0.2714, 0.4933, 0.3384], ["La", 0.6199, 0.1643, 0.3392], ["Si", 0.7148, 0.154, 0.4684], ["O", 0.3774, 0.7344, 0.3759], ["Si", 0.9014, 0.3182, 0.2895], ["O", 0.7505, 0.6298, 0.6314], ["Si", 0.612, 0.621, 0.6223], ["La", 0.8051, 0.8868, 0.7258], ["N", 0.0182, 0.7449, 0.6384], ["O", 0.9338, 0.3625, 0.2323], ["O", 0.0226, 0.8034, 0.8851], ["La", 0.2604, 0.1744, 0.5301], ["O", 0.3464, 0.9204, 0.503], ["O", 0.3924, 0.1338, 0.4609], ["O", 0.1809, 0.0148, 0.3499], ["Si", 0.1238, 0.4081, 0.3606], ["O", 0.1831, 0.6878, 0.4776], ["N", 0.9718, 0.4951, 0.7985], ["La", 0.838, 0.6204, 0.8693], ["O", 0.9583, 0.2216, 0.5588], ["La", 0.503, 0.3469, 0.4201], ["Si", 0.7992, 0.4709, 0.3536], ["O", 0.4844, 0.8982, 0.7639], ["Si", 0.5714, 0.4798, 0.5293], ["O", 0.5031, 0.4574, 0.3358], ["La", 0.6387, 0.8112, 0.5054], ["O", 0.8501, 0.5315, 0.7217], ["O", 0.8585, 0.0601, 0.7776], ["O", 0.5725, 0.0932, 0.4902], ["O", 0.8167, 0.1708, 0.3015], ["Si", 0.9441, 0.4175, 0.8564], ["O", 0.6858, 0.3615, 0.3864], ["O", 0.2493, 0.6263, 0.7376], ["O", 0.4169, 0.7416, 0.5077], ["O", 0.6773, 0.8567, 0.2582], ["O", 0.8939, 0.2632, 0.8463], ["O", 0.8885, 0.7674, 0.5588], ["O", 0.4411, 0.389, 0.4993], ["O", 0.0853, 0.0688, 0.4264], ["La", 0.036, 0.3686, 0.4866], ["O", 0.1421, 0.9769, 0.8155], ["N", 0.1966, 0.315, 0.7995], ["O", 0.2193, 0.6682, 0.3078], ["O", 0.9303, 0.9284, 0.3561], ["O", 0.0139, 0.9458, 0.7301], ["O", 0.1345, 0.4792, 0.5488], ["O", 0.8512, 0.1989, 0.6709], ["O", 0.8157, 0.4087, 0.5781], ["O", 0.1783, 0.2905, 0.4676], ["O", 0.641, 0.6197, 0.5035], ["O", 0.0854, 0.2664, 0.3781], ["O", 0.377, 0.881, 0.6648], ["La", 0.9597, 0.2611, 0.7592], ["O", 0.8351, 0.962, 0.5593], ["Si", 0.3005, 0.1554, 0.3411], ["O", 0.0438, 0.8314, 0.4136], ["O", 0.6035, 0.8612, 0.4218], ["O", 0.1055, 0.4839, 0.4047], ["La", 0.4265, 0.7293, 0.6867], ["Si", 0.3018, 0.7696, 0.5138], ["La", 0.2853, 0.5502, 0.8101], ["La", 0.8405, 0.6741, 0.4576], ["Si", 0.0723, 0.9486, 0.8721], ["N", 0.2513, 0.1465, 0.7385], ["La", 0.0479, 0.613, 0.5809], ["La", 0.1232, 0.9719, 0.6481], ["O", 0.9118, 0.5421, 0.4989], ["O", 0.4343, 0.1715, 0.3565], ["O", 0.2488, 0.314, 0.5856], ["La", 0.8152, 0.0341, 0.86], ["O", 0.5657, 0.9464, 0.3378], ["N", 0.3272, 0.1035, 0.6031], ["O", 0.3688, 0.3921, 0.7221], ["O", 0.5665, 0.5909, 0.2408], ["Si", 0.2312, 0.2785, 0.743], ["O", 0.509, 0.3114, 0.8842], ["O", 0.8951, 0.8758, 0.6439], ["O", 0.192, 0.0632, 0.9005], ["Si", 0.8288, 0.4461, 0.7715], ["N", 0.8374, 0.433, 0.89], ["H", 0.1693, 0.6184, 0.2798], ["H", 0.5114, 0.1601, 0.2223], ["H", 0.4362, 0.1823, 0.264], ["H", 0.8654, 0.3315, 0.2083], ["H", 0.107, 0.4182, 0.9031], ["H", 0.614, 0.6631, 0.9087], ["H", 0.1285, 0.5592, 0.8987], ["H", 0.5328, 0.3696, 0.9116]]}, "structure_after_r2scan": {"lattice_angstrom": [[12.271, 0.0, 0.0], [-6.135, 10.627, 0.0], [0.0, 0.0, 26.814]], "sites_fractional": [["Mo", 0.145, 0.5941, 0.0632], ["Te", 0.8133, 0.2603, 0.9936], ["Te", 0.8068, 0.2553, 0.1262], ["Mo", 0.3111, 0.9248, 0.0622], ["Te", 0.9792, 0.5945, 0.9949], ["Te", 0.9777, 0.5917, 0.1303], ["Mo", 0.1454, 0.0926, 0.0632], ["Te", 0.8125, 0.7582, 0.9954], ["Te", 0.8112, 0.7603, 0.1303], ["Mo", 0.3149, 0.4247, 0.0635], ["Te", 0.9802, 0.0926, 0.9949], ["Te", 0.9772, 0.0908, 0.1301], ["Mo", 0.4764, 0.7585, 0.0614], ["Te", 0.1476, 0.4246, 0.9985], ["Te", 0.1458, 0.4248, 0.1294], ["Mo", 0.4796, 0.2604, 0.062], ["Te", 0.1436, 0.9243, 0.9958], ["Te", 0.1454, 0.925, 0.1299], ["Mo", 0.6449, 0.5943, 0.0631], ["Te", 0.3117, 0.2583, 0.9955], ["Te", 0.3147, 0.2591, 0.1306], ["Mo", 0.8127, 0.9259, 0.062], ["Te", 0.4771, 0.5907, 0.9954], ["Te", 0.478, 0.5947, 0.1295], ["Mo", 0.6435, 0.0904, 0.06], ["Te", 0.3095, 0.7585, 0.9942], ["Te", 0.3123, 0.7597, 0.1297], ["Mo", 0.8135, 0.4276, 0.0616], ["Te", 0.4765, 0.0928, 0.9937], ["Te", 0.4797, 0.092, 0.1275], ["Mo", 0.9776, 0.7581, 0.0635], ["Te", 0.6473, 0.4293, 0.9954], ["Te", 0.6465, 0.4272, 0.1293], ["Mo", 0.9771, 0.2556, 0.0628], ["Te", 0.6455, 0.9236, 0.9937], ["Te", 0.6443, 0.9256, 0.128], ["O", 0.7428, 0.0749, 0.4983], ["Si", 0.3358, 0.6442, 0.3251], ["Si", 0.5278, 0.8993, 0.83], ["O", 0.8345, 0.3982, 0.3095], ["La", 0.0823, 0.3552, 0.6309], ["La", 0.4306, 0.9902, 0.606], ["O", 0.4069, 0.934, 0.4156], ["O", 0.5861, 0.7187, 0.5844], ["O", 0.8636, 0.8754, 0.4782], ["Si", 0.8001, 0.4184, 0.5204], ["La", 0.7733, 0.9771, 0.3413], ["Si", 0.8885, 0.7559, 0.6192], ["Si", 0.148, 0.0201, 0.7558], ["O", 0.6494, 0.8676, 0.8235], ["La", 0.7621, 0.3732, 0.6631], ["La", 0.4036, 0.425, 0.2695], ["N", 0.0955, 0.5136, 0.8831], ["O", 0.9269, 0.5717, 0.3869], ["La", 0.3018, 0.2103, 0.8434], ["O", 0.6475, 0.7053, 0.3362], ["Si", 0.429, 0.0291, 0.463], ["O", 0.6698, 0.5723, 0.4105], ["Si", 0.6471, 0.5762, 0.3516], ["La", 0.5943, 0.5186, 0.7429], ["O", 0.3168, 0.2155, 0.2896], ["O", 0.6099, 0.0374, 0.8575], ["La", 0.3891, 0.3093, 0.6507], ["Si", 0.7142, 0.0914, 0.6572], ["O", 0.06, 0.0165, 0.5502], ["O", 0.1291, 0.2868, 0.7047], ["O", 0.7073, 0.4581, 0.8016], ["O", 0.4967, 0.6475, 0.7825], ["N", 0.5297, 0.4807, 0.5888], ["O", 0.4448, 0.6718, 0.2861], ["O", 0.454, 0.1568, 0.8106], ["O", 0.7593, 0.1555, 0.4038], ["O", 0.0446, 0.3956, 0.3153], ["Si", 0.6012, 0.719, 0.279], ["O", 0.6064, 0.132, 0.6656], ["O", 0.5784, 0.3652, 0.6869], ["O", 0.7801, 0.321, 0.7506], ["Si", 0.0524, 0.9572, 0.3869], ["La", 0.6362, 0.2592, 0.8556], ["O", 0.5191, 0.199, 0.2545], ["O", 0.5801, 0.6405, 0.6754], ["O", 0.4181, 0.7783, 0.8578], ["N", 0.6254, 0.6436, 0.8694], ["O", 0.2798, 0.7661, 0.5725], ["O", 0.1976, 0.9298, 0.73], ["O", 0.8045, 0.3096, 0.4838], ["O", 0.9212, 0.9547, 0.8688], ["O", 0.0219, 0.509, 0.6562], ["La", 0.4334, 0.0491, 0.7386], ["La", 0.0838, 0.6737, 0.7186], ["La", 0.1413, 0.7095, 0.3991], ["Si", 0.6231, 0.7217, 0.818], ["O", 0.6683, 0.4201, 0.5106], ["Si", 0.9195, 0.9177, 0.5344], ["O", 0.7062, 0.0748, 0.5939], ["O", 0.2925, 0.2486, 0.3872], ["O", 0.7373, 0.7292, 0.7826], ["Si", 0.4919, 0.8791, 0.3882], ["O", 0.2992, 0.5577, 0.6384], ["La", 0.3553, 0.5411, 0.5646], ["Si", 0.8125, 0.0929, 0.5535], ["O", 0.6752, 0.9576, 0.6814], ["Si", 0.1648, 0.2218, 0.4175], ["O", 0.7555, 0.5587, 0.3233], ["O", 0.2759, 0.493, 0.3385], ["La", 0.6281, 0.1773, 0.3329], ["Si", 0.7215, 0.1664, 0.4593], ["O", 0.375, 0.7344, 0.3735], ["Si", 0.9096, 0.3286, 0.2878], ["O", 0.7529, 0.6287, 0.6246], ["Si", 0.6153, 0.6246, 0.6186], ["La", 0.8105, 0.9117, 0.7273], ["N", 0.0217, 0.756, 0.6352], ["O", 0.9561, 0.3753, 0.2313], ["O", 0.0186, 0.8099, 0.885], ["La", 0.2605, 0.179, 0.5321], ["O", 0.4084, 0.9373, 0.5106], ["O", 0.3563, 0.1054, 0.4656], ["O", 0.1798, 0.0162, 0.3507], ["Si", 0.1305, 0.4135, 0.3627], ["O", 0.198, 0.7269, 0.4789], ["N", 0.9651, 0.5221, 0.8007], ["La", 0.8266, 0.6374, 0.8659], ["O", 0.945, 0.2192, 0.555], ["La", 0.5127, 0.3353, 0.4235], ["Si", 0.8093, 0.4785, 0.3532], ["O", 0.486, 0.9134, 0.7738], ["Si", 0.5741, 0.4793, 0.5296], ["O", 0.5096, 0.4533, 0.3411], ["La", 0.6337, 0.8052, 0.5014], ["O", 0.8456, 0.5516, 0.7212], ["O", 0.8681, 0.0897, 0.779], ["O", 0.5778, 0.1386, 0.4649], ["O", 0.8183, 0.1809, 0.2973], ["Si", 0.9403, 0.4454, 0.8583], ["O", 0.6951, 0.3623, 0.3838], ["O", 0.2398, 0.632, 0.7455], ["O", 0.4103, 0.7211, 0.5034], ["O", 0.6845, 0.8643, 0.2682], ["O", 0.9005, 0.2948, 0.848], ["O", 0.8902, 0.7797, 0.5563], ["O", 0.4472, 0.3845, 0.4982], ["O", 0.0854, 0.0726, 0.4272], ["La", 0.0402, 0.3679, 0.4866], ["O", 0.1213, 0.9864, 0.8145], ["N", 0.2071, 0.3451, 0.8036], ["O", 0.2167, 0.6594, 0.3051], ["O", 0.9288, 0.9332, 0.3577], ["O", 0.0207, 0.9836, 0.7253], ["O", 0.1326, 0.4818, 0.5495], ["O", 0.8535, 0.2105, 0.6694], ["O", 0.8246, 0.3993, 0.5769], ["O", 0.1856, 0.2938, 0.4692], ["O", 0.6463, 0.6193, 0.5045], ["O", 0.0937, 0.272, 0.3798], ["O", 0.3674, 0.8733, 0.6733], ["La", 0.9684, 0.2922, 0.7609], ["O", 0.8222, 0.9646, 0.5559], ["Si", 0.3047, 0.154, 0.3438], ["O", 0.043, 0.8345, 0.4141], ["O", 0.5992, 0.872, 0.4193], ["O", 0.12, 0.4938, 0.4073], ["La", 0.421, 0.7188, 0.6971], ["Si", 0.32, 0.7793, 0.5146], ["La", 0.288, 0.5757, 0.8199], ["La", 0.8482, 0.6788, 0.4599], ["Si", 0.0513, 0.951, 0.8711], ["N", 0.2575, 0.1724, 0.7455], ["La", 0.0574, 0.6225, 0.5807], ["La", 0.1187, 0.9809, 0.647], ["O", 0.9188, 0.5509, 0.5021], ["O", 0.4359, 0.1628, 0.3595], ["O", 0.241, 0.3156, 0.5885], ["La", 0.8248, 0.068, 0.8614], ["O", 0.5546, 0.9607, 0.3387], ["N", 0.3238, 0.1056, 0.607], ["O", 0.3752, 0.4126, 0.7232], ["O", 0.5847, 0.5999, 0.2479], ["Si", 0.2383, 0.3053, 0.7469], ["O", 0.4995, 0.3335, 0.8859], ["O", 0.8852, 0.8745, 0.6439], ["O", 0.1616, 0.0702, 0.9012], ["Si", 0.8256, 0.464, 0.7705], ["N", 0.8269, 0.4535, 0.891], ["H", 0.155, 0.5947, 0.2835], ["H", 0.5159, 0.166, 0.2212], ["H", 0.4336, 0.1839, 0.2616], ["H", 0.8972, 0.3322, 0.2044], ["H", 0.1011, 0.4548, 0.9083], ["H", 0.5873, 0.658, 0.901], ["H", 0.12, 0.595, 0.9019], ["H", 0.5372, 0.423, 0.8921]]}, "definitions": "The barrier for holes is the channel's valence edge less the insulator's, and that for electrons is the insulator's conduction edge less the channel's. By our own rule, the glass's valence edge passes over one filled level for every 20 anions, which in oxides usually puts it 0.2 to 0.7 eV under the highest, and with nitrogen can put it further. Its conduction edge passes over up to as many empty levels that are spread over fewer than ten atoms.", "run_times": ["r²SCAN and HSE06 on the channel in our DFT code, 2 runs (3 to 12 atoms): 17 to 235 s each on 16 vCPUs (AMD EPYC, Intel Xeon).", "melt, quench and vibrations of the glass with PET-MAD, 6 runs (101 atoms): 1,865 to 2,825 s each on 4 vCPUs (AMD EPYC).", "r²SCAN relaxation of the glass in our DFT code, 6 runs (101 atoms): 283 to 578 s each on 16 vCPUs (AMD EPYC, Intel Xeon).", "levels of the glass in our DFT code, once with HSE06 and twice with dielectric-dependent PBE0, 6 runs (101 atoms): 199 to 437 s each on 16 vCPUs (AMD EPYC, Intel Xeon).", "melt and quench of the film with PET-MAD, 16 runs (156 atoms): 2,426 to 2,718 s each on 4 vCPUs (AMD EPYC).", "relaxation of the sheet on the film with PET-MAD and D3, 16 runs (192 atoms): 566 to 838 s each on 4 vCPUs (AMD EPYC).", "r²SCAN+rVV10 relaxation of the stack in our DFT code, 16 runs (192 atoms): 123 to 572 s each on 16 vCPUs (AMD EPYC, Intel Xeon)."]}